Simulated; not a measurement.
{"film": "amorphous InGaZnO₄", "guest": "Ba", "charge": "+2", "method": "Plane-wave PAW DFT in our DFT code, at Γ, in fixed periodic cells with one added atom of the guest. Many starts were proposed by a learned potential, and r²SCAN found every structure here, with a cutoff of 330 eV, coarse grids and a held total spin. Energies are single points at those structures, with a free spin and the program's search for lower electronic states, in r²SCAN, r²SCAN+rVV10 and PBEsol at 570 eV, and in HSE06 and DD-PBE0 at 510 eV. (The cutoffs are smooth, and the program's warnings quote their upper ends, 10% higher.) Another method may prefer another site, spin or path than r²SCAN's. DD-PBE0 is PBE0 with 1/ε∞ of exact exchange, here 0.25. A full shell with a wide gap was tested for a magnetic state only in r²SCAN. There is no spin–orbit coupling, and no thermal or zero-point term. A cell's highest filled and lowest empty Kohn–Sham levels are given where they lie at the guest, shifted for its images, which can put them outside the gap.", "cells": "The film is modelled by 6 periodic cells, with no surface, which were chosen from 8 for a low energy and a wide gap. First the learned potential PET-MAD-S 1.6 quenched them from the melt at a median rate of about 60 K/ps, with springs to keep hot anions from pairing. r²SCAN, in an earlier build of our DFT code, then aged each by keeping whichever of over 100 local disturbances lowered it, and r²SCAN+rVV10 relaxed it to zero stress. This record uses 3 of them.", "check_against_measurements": "This film and charge haven't been checked. In the method's main check, which it missed, singly charged ions' barriers in SiO₂ and As₂Se₃ were about a quarter too low. Six looser comparisons were from 56% too low to 31% too high, and four disputed or doubtful measurements were missed by factors of 2 to 9.", "known_errors": "Cells' barriers scatter by a median 21% of their mean. A missed chain leaves a barrier too high, and a missed site too low. Searched twice as hard from another seed, 11 barriers under 2.8 eV moved by a mean of 7% (37% at worst). Higher ones are usually too high: 11 moved by a mean of 12% (39% at worst), mostly downwards. The RPA, at r²SCAN's structures, differed from 113 full shells' barriers by a mean of 4%, and VASP's r²SCAN from 14 barriers by 1%. In cells four times as large, 9 barriers at charge +1 moved by a mean of 1.4%, and 3 other saddles weren't found again. Real films have rarer and deeper traps, and other defects, than a few small cells do.", "film_alone": {"atoms_in_a_cell": {"Ga": 15, "In": 15, "O": 60, "Zn": 15}, "density_g_per_cm3": 6.12, "r²SCAN_permittivity_at_Γ_as_a_median_of_three_cells": {"static": 12.6, "optical": 3.97}, "gap_at_Γ_eV": {"r²SCAN": 1.51, "r²SCAN+rVV10": 1.47, "PBEsol": 0.96, "HSE06": 2.66, "DD-PBE0": 3.38}}, "definitions": "A cell's barrier is the highest top on the lowest chain of hops found that takes the guest from its lowest site to a site at least 10 Å away, and counts from the lowest site. The search, in r²SCAN, pulled the guest from the low sites in many directions, ran elastic bands between some of them, converged the saddles that mattered, and relaxed to both sides of each. The other methods were run only at the first site and r²SCAN's one or two highest tops, so they can miss their own highest. It's that atom's own barrier, with no field and no other defect. The charge is the whole cell's, and the barrier has no correction for its images. The film's strain energy is that of its atoms as they stand, with the guest taken away, over the untouched film. Its lasting change compares the last site with the first, each emptied and relaxed. Two of the film's atoms count as bonded up to 0.33 Å over their covalent radii's sum, unless both are Si, Ge, B or P and they share two or more N, O or C neighbours. A bond is listed as broken or made only if their distance also changes by over 0.5 Å, and a metal's contacts with metals, Si or Ge aren't listed.", "this_charge's_mean_energy_over_the_stablest_at_mid-gap_eV": {"r²SCAN": 0.0, "HSE06": 0.0}, "mean_barrier_eV": {"r²SCAN": 4.13, "r²SCAN+rVV10": 4.11, "PBEsol": 3.79, "HSE06": 4.12, "DD-PBE0": 4.13}, "methods_spread_percent_of_r²SCAN's": 8, "methods_agree_on_the_cells'_order": true, "rates": {"about": "log₁₀ of the rate a second of such a move, from each method's mean barrier, with an assumed prefactor of 10¹³ a second, no field, and the film and the charge unchanged. An error of 0.2 eV is 1.5 powers of ten at 400 °C.", "100 °C": {"r²SCAN": -42.8, "r²SCAN+rVV10": -42.5, "PBEsol": -38.2, "HSE06": -42.6, "DD-PBE0": -42.8, "r²SCAN's_slowest_and_fastest_cells": [-48.8, -35.5]}, "400 °C": {"r²SCAN": -17.9, "r²SCAN+rVV10": -17.8, "PBEsol": -15.4, "HSE06": -17.8, "DD-PBE0": -17.9, "r²SCAN's_slowest_and_fastest_cells": [-21.3, -13.9]}}, "by_cell": {"cell 1": {"search": "10 paths that a learned potential proposed, 607 pulls and 19 bands met 190 sites and 59 converged saddles, in 18,557 force calls, of which the last 4,625 gained little or nothing. It had gone on from a lower site that was found after it first ended.", "barrier_eV": {"r²SCAN": 3.59, "r²SCAN+rVV10": 3.59, "PBEsol": 3.22, "HSE06": 3.54, "DD-PBE0": 3.54}, "r²SCAN": {"lowest_site": {"film's_bonds_changed": {"broken": {"Ga–O": 1, "In–O": 3, "Zn–O": 2}, "made": {"Ga–O": 1, "In–O": 3, "Zn–O": 1}}, "neighbours_Å": "O 2.50, O 2.59, O 2.61, O 2.72, O 2.80, O 2.90, O 2.99, O 3.03", "guest's_Bader_charge_e": 1.59, "cell's_moment_μB": 0, "film's_strain_energy_eV": 2.28, "atoms_within_3.6_Å_of_the_guest_xyz": "O 1.77 -0.88 1.53; O -2.03 0.02 1.60; O 1.22 1.10 -2.03; O 1.08 -2.10 -1.35; O 1.62 2.25 0.41; O -1.92 2.14 -0.33; O -2.68 -0.74 -1.12; Zn 2.18 1.03 1.83; O -1.33 -2.46 1.16; Ga -2.76 -1.44 0.67; Ga -2.68 1.06 -1.57; In 2.58 -2.33 0.23; In 2.25 -0.70 -2.63; Zn -1.14 0.80 3.25; O 0.79 1.30 3.22"}, "highest_top": {"distance_from_the_lowest_site_Å": 7.4, "film's_bonds_changed_since_then": {"broken": {"Ga–O": 2, "In–O": 7, "Zn–O": 5}, "made": {"Ga–O": 2, "In–O": 4, "Zn–O": 7}}, "neighbours_Å": "O 2.39, O 2.43, O 2.53, O 2.58, O 2.79, O 2.85, O 2.85, O 3.06, O 3.11", "guest's_Bader_charge_e": 1.54, "cell's_moment_μB": 0, "film's_strain_energy_eV": 5.16, "atoms_within_3.6_Å_of_the_guest_xyz": "O 1.93 -1.20 -0.73; O -0.74 2.30 -0.20; O -2.31 -0.39 -0.95; O -0.89 -2.32 0.70; O 1.93 1.50 1.35; O 1.81 1.70 -1.39; O -1.81 -0.21 2.20; Ga 1.21 2.70 0.02; Ga 0.95 -2.78 0.79; O 0.37 -0.45 -3.00; Ga -2.69 -1.27 0.75; O 1.74 -1.63 1.99; In 3.05 -0.30 0.78; Zn 2.22 0.01 -2.35; In -2.72 1.74 -0.71"}, "hops": [{"top_eV": 1.06, "neighbours_at_the_top_Å": "O 2.57, O 2.60, O 2.60, O 2.67, O 2.86, O 2.88, O 2.90, O 3.01", "next_site_eV": 0.48, "neighbours_there_Å": "O 2.54, O 2.55, O 2.69, O 2.69, O 2.73, O 2.90, O 3.02, O 3.16, In 3.19, O 3.28, O 3.39", "guest_moves_Å": 0.7, "film's_largest_move_Å": 2.4, "lesser_sites_passed": 2}, {"top_eV": 2.62, "neighbours_at_the_top_Å": "O 2.40, O 2.57, O 2.59, O 2.68, O 2.70, O 2.77, O 3.09, O 3.22", "next_site_eV": 1.63, "neighbours_there_Å": "O 2.53, O 2.56, O 2.56, O 2.58, O 2.61, O 2.62, O 3.15, O 3.22", "guest_moves_Å": 3.4, "film's_largest_move_Å": 2.3, "lesser_sites_passed": 1}, {"top_eV": 3.05, "neighbours_at_the_top_Å": "O 2.41, O 2.45, O 2.55, O 2.73, O 2.93, O 3.06, O 3.16, O 3.36, O 3.38", "next_site_eV": 2.61, "neighbours_there_Å": "O 2.48, O 2.54, O 2.62, O 2.62, O 2.80, O 2.83, O 2.88, O 2.95, Zn 2.97, O 3.09", "guest_moves_Å": 2.9, "film's_largest_move_Å": 1.4}, {"top_eV": 3.24, "neighbours_at_the_top_Å": "O 2.47, O 2.60, O 2.60, O 2.66, O 2.69, O 2.71, O 2.73, O 2.89, Zn 3.01, O 3.19", "next_site_eV": 2.83, "neighbours_there_Å": "O 2.43, O 2.54, O 2.63, O 2.66, O 2.67, O 2.75, O 2.78, O 2.99, Zn 3.04, O 3.24", "guest_moves_Å": 0.4, "film's_largest_move_Å": 2.0, "lesser_sites_passed": 1}, {"top_eV": 3.59, "neighbours_at_the_top_Å": "O 2.39, O 2.43, O 2.53, O 2.58, O 2.79, O 2.85, O 2.85, O 3.06, O 3.11", "next_site_eV": 1.49, "neighbours_there_Å": "O 2.48, O 2.54, O 2.63, O 2.83, O 2.83, O 2.92, O 2.93, O 3.03, O 3.09", "guest_moves_Å": 4.9, "film's_largest_move_Å": 2.3, "lesser_sites_passed": 3}, {"top_eV": 2.49, "neighbours_at_the_top_Å": "O 2.49, O 2.60, O 2.64, O 2.68, O 2.81, O 2.87, O 2.92", "next_site_eV": 2.46, "neighbours_there_Å": "O 2.50, O 2.61, O 2.64, O 2.64, O 2.82, O 2.83, O 2.96", "guest_moves_Å": 0.8, "film's_largest_move_Å": 1.3}], "film's_bonds_changed_at_the_end": {"broken": {"Ga–O": 1, "In–O": 5, "Zn–O": 5}, "made": {"Ga–O": 2, "In–O": 3, "Zn–O": 4}}, "lasting_change_in_the_film_eV": 0.91}}, "cell 2": {"search": "6 paths that a learned potential proposed, 221 pulls and 11 bands met 106 sites and 23 converged saddles, in 9,554 force calls, of which the last 4,928 gained little or nothing.", "barrier_eV": {"r²SCAN": 4.22, "r²SCAN+rVV10": 4.18, "PBEsol": 3.87, "HSE06": 4.4, "DD-PBE0": 4.41}, "r²SCAN": {"lowest_site": {"film's_bonds_changed": {"broken": {"Ga–O": 1, "In–O": 5, "Zn–O": 4}, "made": {"In–O": 5, "Zn–O": 4}}, "neighbours_Å": "O 2.48, O 2.52, O 2.59, O 2.66, O 2.79, O 2.92, O 3.12, O 3.19", "guest's_Bader_charge_e": 1.61, "cell's_moment_μB": 0, "film's_strain_energy_eV": 3.18, "atoms_within_3.6_Å_of_the_guest_xyz": "O -1.96 0.96 1.18; O 1.31 1.28 -1.73; O 2.38 -0.88 0.50; O -1.04 -2.44 0.27; O -1.47 -0.35 -2.35; O -0.07 -1.07 2.71; O -0.81 2.92 -0.73; Zn 1.69 -1.62 2.12; O 1.36 -1.80 -2.26; Zn -1.41 0.65 2.98; Zn -1.76 -2.12 2.09; In -2.12 -2.44 -1.46; In -0.33 2.35 -2.65"}, "highest_top": {"distance_from_the_lowest_site_Å": 9.4, "film's_bonds_changed_since_then": {"broken": {"Ga–O": 1, "In–O": 12, "Zn–O": 5}, "made": {"Ga–O": 2, "In–O": 14, "Zn–O": 4}}, "neighbours_Å": "O 2.42, O 2.52, O 2.55, O 2.69, O 2.83, O 2.93, O 3.40", "guest's_Bader_charge_e": 1.58, "cell's_moment_μB": 0, "film's_strain_energy_eV": 6.56, "atoms_within_3.6_Å_of_the_guest_xyz": "O 1.97 1.42 -0.10; O -1.13 -1.99 -1.07; O -1.13 1.89 1.28; O 1.93 -1.82 -0.45; O 1.35 0.25 2.48; O -1.99 0.97 -1.92; Ga 0.25 1.77 2.56; Ga -1.90 -0.87 -2.36; Zn -2.63 -2.13 0.23; In 0.78 -2.61 -2.03; O -2.84 -0.78 1.70; O -0.16 -1.22 -3.27; O 1.26 1.81 -2.71; O -0.48 -3.20 1.50"}, "hops": [{"top_eV": 2.36, "neighbours_at_the_top_Å": "O 2.50, O 2.55, O 2.57, O 2.62, O 2.67, O 3.06, O 3.22, O 3.24", "next_site_eV": 1.19, "neighbours_there_Å": "O 2.55, O 2.61, O 2.62, O 2.70, O 2.71, O 2.78, O 2.97, Zn 3.01, O 3.16, O 3.40", "guest_moves_Å": 2.4, "film's_largest_move_Å": 3.4, "lesser_sites_passed": 4}, {"top_eV": 4.12, "neighbours_at_the_top_Å": "O 2.57, O 2.63, O 2.68, O 2.72, O 2.75, O 2.93, O 2.96, O 3.08, Zn 3.11", "next_site_eV": 1.47, "neighbours_there_Å": "O 2.49, O 2.49, O 2.50, O 2.56, O 2.60, O 2.98, O 3.12", "guest_moves_Å": 5.2, "film's_largest_move_Å": 3.4, "lesser_sites_passed": 6}, {"top_eV": 3.94, "neighbours_at_the_top_Å": "O 2.37, O 2.56, O 2.73, O 2.88, In 3.00, O 3.01, O 3.13, O 3.17, O 3.17, O 3.26, O 3.32", "next_site_eV": 1.95, "neighbours_there_Å": "O 2.41, O 2.50, O 2.62, O 2.62, O 2.83, O 2.83, O 3.05, In 3.11, In 3.11, O 3.28, O 3.30, O 3.41", "guest_moves_Å": 4.0, "film's_largest_move_Å": 3.2, "lesser_sites_passed": 3}, {"top_eV": 3.75, "neighbours_at_the_top_Å": "O 2.46, O 2.48, O 2.48, O 2.60, O 2.62, O 2.92, O 3.02, O 3.14", "next_site_eV": 2.16, "neighbours_there_Å": "O 2.41, O 2.49, O 2.57, O 2.63, O 2.65, O 2.66, O 3.39", "guest_moves_Å": 3.3, "film's_largest_move_Å": 3.2, "lesser_sites_passed": 5}, {"top_eV": 3.76, "neighbours_at_the_top_Å": "O 2.41, O 2.46, O 2.53, O 2.56, O 2.58, O 2.81, O 3.32, O 3.33", "next_site_eV": 1.95, "neighbours_there_Å": "O 2.44, O 2.51, O 2.68, O 2.70, O 2.79, O 2.80, O 2.86, O 3.03, O 3.21", "guest_moves_Å": 3.3, "film's_largest_move_Å": 3.7, "lesser_sites_passed": 5}, {"top_eV": 4.22, "neighbours_at_the_top_Å": "O 2.42, O 2.52, O 2.55, O 2.69, O 2.83, O 2.93, O 3.40", "next_site_eV": 3.37, "neighbours_there_Å": "O 2.44, O 2.54, O 2.62, O 2.63, O 2.74, O 2.75, O 3.01, O 3.35", "guest_moves_Å": 2.3, "film's_largest_move_Å": 2.0, "lesser_sites_passed": 1}], "film's_bonds_changed_at_the_end": {"broken": {"Ga–O": 1, "In–O": 12, "Zn–O": 5}, "made": {"Ga–O": 3, "In–O": 13, "Zn–O": 3}}, "lasting_change_in_the_film_eV": 0.49}}, "cell 3": {"search": "9 paths that a learned potential proposed, 363 pulls and 15 bands met 213 sites and 49 converged saddles, in 21,276 force calls, of which the last 4,455 gained little or nothing.", "barrier_eV": {"r²SCAN": 4.58, "r²SCAN+rVV10": 4.56, "PBEsol": 4.28, "HSE06": 4.41, "DD-PBE0": 4.42}, "r²SCAN": {"lowest_site": {"film's_bonds_changed": {"broken": {"Ga–O": 1, "Zn–O": 5}, "made": {"Ga–O": 1, "Zn–O": 4}}, "neighbours_Å": "O 2.59, O 2.66, O 2.73, O 2.76, O 2.79, O 2.85, O 2.92, O 3.02", "guest's_Bader_charge_e": 1.62, "cell's_moment_μB": 0, "film's_strain_energy_eV": 2.3, "atoms_within_3.6_Å_of_the_guest_xyz": "O 1.46 0.33 -2.12; O 1.57 2.09 0.52; O 0.40 -2.69 -0.30; O -1.73 0.39 2.11; O 2.73 -0.54 0.18; O -2.09 -1.90 -0.40; O -1.73 1.14 -2.06; O -0.85 -1.87 2.21; Ga -2.54 -1.20 1.31; Zn 1.67 2.23 -1.42; Ga 2.82 -0.81 -1.63; Ga 0.27 -3.15 1.47"}, "highest_top": {"distance_from_the_lowest_site_Å": 7.7, "film's_bonds_changed_since_then": {"broken": {"Ga–O": 2, "Zn–O": 4}, "made": {"Ga–O": 2, "Zn–O": 7}}, "neighbours_Å": "O 2.43, O 2.53, O 2.58, O 2.59, O 2.69, O 2.71, Ga 2.79, O 3.02, O 3.15", "guest's_Bader_charge_e": 1.53, "cell's_moment_μB": 0, "film's_strain_energy_eV": 4.12, "atoms_within_3.6_Å_of_the_guest_xyz": "O 1.72 -1.53 0.78; O 2.15 0.46 -1.26; O -2.44 -0.39 0.74; O 0.79 1.78 1.71; O -1.91 -1.01 -1.61; O -1.40 1.92 -1.32; Ga -2.55 0.57 -0.98; O -0.71 -2.90 0.45; Ga -2.23 -2.13 -0.07; In 2.33 2.11 0.22; In 1.68 -0.20 2.66; O 0.71 -1.95 -2.38; Zn 0.94 -3.00 -0.62; Ga 3.21 -0.76 -0.11; Zn 1.47 -0.34 -3.22; O -0.17 -0.36 3.56"}, "hops": [{"top_eV": 2.75, "neighbours_at_the_top_Å": "O 2.46, O 2.64, O 2.81, O 2.85, O 2.98, Zn 3.02, O 3.13, O 3.14, O 3.23", "next_site_eV": 0.0, "neighbours_there_Å": "O 2.60, O 2.66, O 2.73, O 2.76, O 2.79, O 2.85, O 2.92, O 3.02", "guest_moves_Å": 0.0, "film's_largest_move_Å": 3.1}, {"top_eV": 4.41, "neighbours_at_the_top_Å": "O 2.48, O 2.50, O 2.60, O 2.64, O 2.81, O 3.35", "next_site_eV": 1.63, "neighbours_there_Å": "O 2.47, O 2.47, O 2.48, O 2.50, O 3.01, O 3.34", "guest_moves_Å": 2.5, "film's_largest_move_Å": 3.8, "lesser_sites_passed": 3}, {"top_eV": 3.86, "neighbours_at_the_top_Å": "O 2.32, O 2.52, O 2.61, O 2.69, O 2.85, O 2.92, O 2.93, O 3.30", "next_site_eV": 2.57, "neighbours_there_Å": "O 2.48, O 2.52, O 2.58, O 2.73, O 2.85, O 2.85, O 3.07, O 3.10, O 3.27", "guest_moves_Å": 2.5, "film's_largest_move_Å": 2.2, "lesser_sites_passed": 1}, {"top_eV": 3.97, "top_is": "the highest point of a pull or a band, as no saddle converged", "neighbours_at_the_top_Å": "O 2.48, O 2.49, O 2.61, O 2.70, O 2.99, O 3.06", "next_site_eV": 1.81, "neighbours_there_Å": "O 2.50, O 2.64, O 2.64, O 2.65, O 2.71, O 2.86, O 3.06, O 3.09", "guest_moves_Å": 2.8, "film's_largest_move_Å": 2.4, "lesser_sites_passed": 4}, {"top_eV": 4.58, "neighbours_at_the_top_Å": "O 2.43, O 2.53, O 2.58, O 2.59, O 2.69, O 2.71, Ga 2.79, O 3.02, O 3.15", "next_site_eV": 1.76, "neighbours_there_Å": "O 2.50, O 2.59, O 2.61, O 2.74, O 2.79, O 2.80, O 3.12", "guest_moves_Å": 2.7, "film's_largest_move_Å": 3.6, "lesser_sites_passed": 1}, {"top_eV": 3.74, "neighbours_at_the_top_Å": "O 2.50, O 2.55, O 2.63, O 2.65, O 2.69, O 2.83, O 3.19, O 3.31", "next_site_eV": 3.38, "neighbours_there_Å": "O 2.58, O 2.58, O 2.65, O 2.69, O 2.73, O 2.90, O 3.04", "guest_moves_Å": 0.7, "film's_largest_move_Å": 3.0, "lesser_sites_passed": 4}], "film's_bonds_changed_at_the_end": {"broken": {"Ga–O": 6, "In–O": 1, "Zn–O": 11}, "made": {"Ga–O": 6, "In–O": 3, "Zn–O": 14}}, "lasting_change_in_the_film_eV": 2.36}}}, "doubts": ["Some of these results are doubtful; see the notes after them."], "notes_on_the_results": {"doubts": ["In cell 1 the guest leaves the film damaged, so a lower way probably exists, which may be a collective one.", "In cell 3 the guest leaves the film damaged, so a lower way probably exists, which may be a collective one."]}, "run_times": ["further relaxations at one charge, in r²SCAN at the searches' cutoff, in our DFT code, 3 runs (106 atoms): 730 to 1,977 s each on 8 vCPUs (AMD EPYC, Intel Xeon).", "a stretch of the search for hops, in r²SCAN at the searches' cutoff, in our DFT code, 10 runs (106 atoms): 2,742 to 8,506 s each on 16 vCPUs (AMD EPYC, AMD EPYC 9755, Intel Xeon).", "searches for saddles and their ends with a learned potential, and not DFT, 8 runs (106 atoms): 292 to 1,000 s each on one shared H100.", "saddles from proposed paths, in r²SCAN at the searches' cutoff, in our DFT code, 3 runs (106 atoms): 3,259 to 9,630 s each on 8 vCPUs (AMD EPYC, Intel Xeon).", "relaxations of the film with the guest taken out, in r²SCAN at the searches' cutoff, in our DFT code, 4 runs (105 atoms): 222 to 920 s each on 4 vCPUs (AMD EPYC, AMD EPYC 9755, Intel Xeon).", "single points in r²SCAN, with the search for lower states, in our DFT code, 13 runs (105 to 106 atoms): 121 to 351 s each on 8 vCPUs (AMD EPYC, AMD EPYC 9755, Intel Xeon, Intel Xeon 6975P-C).", "a stretch of the search for hops, in r²SCAN at the searches' cutoff, in our DFT code, 3 runs (106 atoms): 318 to 618 s each on one H100.", "saddles from proposed paths, in r²SCAN at the searches' cutoff, in our DFT code (106 atoms): 77 s on one H100.", "single points in r²SCAN, then r²SCAN+rVV10, then PBEsol, with the search for lower states, in our DFT code, 8 runs (106 atoms): 55 to 297 s each on 8 vCPUs (AMD EPYC, AMD EPYC 9755, Intel Xeon).", "single points in HSE06, then DD-PBE0, with the search for lower states, in our DFT code, 8 runs (106 atoms): 16 to 35 s each on one H100.", "bands that could complete a lower chain, in r²SCAN at the searches' cutoff, in our DFT code (106 atoms): 42 s on one H100."]}